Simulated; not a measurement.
{"formula": "Na2CdSnS4", "space_group": "I-4", "property": "relaxed structure and ground state", "method": {"name": "r²SCAN", "program": "ABINIT 10.8.3", "in_general": "The crystal is relaxed with density functional theory in ABINIT, a plane-wave PAW code, using r²SCAN, a meta-GGA functional, with spin. DFT starts from a learned potential's guess (PET-MAD or PET-OMat) where that lies near the starting structure, and from the starting structure too where the guess goes far. A few collinear magnetic orders are tried wherever a moment survives, and the relaxation keeps the starting symmetry unless such an order lowers it. All this is at 0 K, for perfectly ordered crystals, without zero-point energy, spin–orbit coupling, a Hubbard U or long-range dispersion forces. ABINIT's PAW files are the JTH set, which was made with PBE."}, "values": {"volume_Å3_per_atom": 26.8, "density_g_per_cm3": 3.14, "formation_energy_eV_per_atom": -0.953, "band_gap_eV": 2.42, "least_direct_gap_eV": 2.42, "magnetic_order": "none"}, "structure": {"cell": {"a": 6.457, "c": 10.284}, "sites": [["Na", "2a", 0, 0, 0], ["Na", "2c", 0, 0.5, 0.25], ["Cd", "2b", 0, 0, 0.5], ["Sn", "2d", 0, 0.5, 0.75], ["S", "8g", 0.2107, 0.2649, 0.6262]], "relaxed_in": "r²SCAN", "starting_structure": "a calculated one from the Materials Project", "before_relaxation": {"space_group": "C2", "cell": {"a": 9.004, "b": 10.498, "c": 6.467, "beta": 133.8}, "sites": [["Na", "2a", 0, 0, 0], ["Na", "2b", 0, 0.2537, 0.5], ["Cd", "2a", 0, 0.4873, 0], ["Sn", "2b", 0, 0.7374, 0.5], ["S", "4c", 0.2115, 0.6117, 0.4719], ["S", "4c", 0.2296, 0.8597, 0.9403]]}}, "notes_on_the_results": {"notes": ["Relaxed Na₂CdSnS₄: space group I-4, 8 atoms in the primitive cell, 26.80 Å³ per atom, 3.14 g/cm³", "The crystal began in space group C2 with 8 atoms in the primitive cell, and ended within 0.03 Å of this higher symmetry.", "Neighbours: Na1 has 4 S at 2.73 Å [NaS₄ tetrahedron, angles 103 to 123°]. Na2 has 4 S at 2.83 Å [NaS₄ tetrahedron, angles 102 to 127°]. Cd has 4 S at 2.54 Å [CdS₄ tetrahedron, angles 105 to 119°]. Sn has 4 S at 2.40 Å [SnS₄ tetrahedron, angles 106 to 116°]. S has 1 Sn at 2.40 Å, 1 Cd at 2.54 Å and 2 Na at 2.73 and 2.83 Å.", "Formation energy: −0.953 eV per atom, from bcc Na (space group Im-3m), hcp Cd (space group P6_3/mmc), grey Sn (space group Fd-3m) and orthorhombic S₈ (space group Fddd).", "Magnetism: no moments survive from a start with parallel spins.", "Band gap (r²SCAN): 2.42 eV, direct, at Γ."]}, "run_times": {"this_calculation": ["ABINIT, r²SCAN single point (8 atoms, 3×3×3 k-mesh, spin-polarised, light settings): 2.2 min on 16 vCPUs (Intel Xeon).", "The learned potential PET-OMat, finite-difference Hessian to precondition DFT's relaxation, 3 runs (8 atoms): 10 to 12 s each on 4 vCPUs (AMD EPYC), summing to 32 s.", "ABINIT, r²SCAN relaxation, 3 runs (8 atoms, 3 steps): from 4.3 min (3×3×3 k-mesh) to 8.9 min (5×5×5 k-mesh) on 16 vCPUs (AMD EPYC), summing to 18 min.", "ABINIT, r²SCAN single point with band energies (8 atoms, 48 k-points, bands at 114 k-points): 6.1 min on 16 vCPUs (AMD EPYC).", "Together these used 7.0 vCPU-hours."]}}